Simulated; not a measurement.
{"formula": "Rh3InSnSe2", "space_group": "R-3m", "property": "Bader charges", "method": {"name": "r²SCAN, with Bader's analysis of the density", "program": "our DFT code", "known_error": "In our tests on over 100 crystals, our DFT code's and VASP's mean charges of an element differed by 0.01 e in the median, and by about 0.3 e at most, in perchlorates, where our DFT code's match a calculation with all the electrons."}, "notes": ["A Bader charge is not an oxidation state: in a salt it's usually smaller, and in an alloy it also counts how the atoms share the space.", "Our own script averages the atoms' charges, and gives any maximum of the density on a bond between two like atoms of a non-metal or metalloid to those atoms.", "Electrons between the atoms, as in an electride, count as an atom's unless the density has a maximum there.", "The values leave out spin–orbit coupling."], "structure": {"cell": {"a": 5.733, "c": 13.841}, "sites": [["Rh", "9d", 0.5, 0, 0.5], ["In", "3b", 0, 0, 0.5], ["Sn", "3a", 0, 0, 0], ["Se", "6c", 0, 0, 0.2909]], "relaxed_in": "r²SCAN", "starting_structure": "a calculated one, made by putting other elements into a structure from the Materials Project or the Crystallography Open Database and relaxing it with the learned potential PET-OMat"}, "values": {"mean_charges_e": {"Rh": -0.27, "In": 0.82, "Sn": 0.77, "Se": -0.39}, "mean_basin_volumes_Å3": {"Rh": 17.4, "In": 17.6, "Sn": 19.7, "Se": 20.9}}, "ground_state": {"method": "r²SCAN", "program": "our DFT code", "energy_above_hull_meV_per_atom": 27, "magnetic_order": "none"}, "run_times": {"this_property": ["Our DFT code, r²SCAN single point with Bader charges (7 atoms, 9×9×9 k-mesh): 14 s on 4 vCPUs (AMD EPYC)."]}}